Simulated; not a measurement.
{"formula": "KCeZnTe3", "space_group": "Cmcm", "property": "relaxed structure and formation energy", "method": {"name": "r²SCAN+rVV10", "program": "dft", "known_error": "On compounds with a large volume per atom in our tests, it missed measured formation enthalpies by 0.06 eV per atom and volumes by 1.7% on average. Its competing phases and elements may have used any of our builds. Put on one zero, their energies agreed within 0.13 meV per atom in nine of ten, but about one magnetic run in fifty ended in another state."}, "notes": ["A learned potential took the relaxation's first steps, and DFT finished it. No distortion of lower symmetry was looked for, except any that an order of spins or orbitals brings, so the crystal may be unstable against one.", "The values with spin–orbit coupling rest on a further run, with no atom moved and the spins started along c. All the others leave it out.", "The hull is built from a list of measured and predicted phases of these elements, in the same method. Most of those were relaxed by a learned potential and then loosely by DFT, which in a few left the potential's cell as it was.", "A label such as Te1 counts that element's sites, in the structure's order.", "The formation energy is relative to bcc K, fcc Ce, hcp Zn and trigonal Te.", "Our list of phases has no other structure of this formula, so none was compared.", "r²SCAN leaves the 4f electron of trivalent Ce at the Fermi level, which can make an insulator a metal. A partly filled 4f shell has several states in r²SCAN, and a calculation can end in one that is up to 0.1 eV per atom above the lowest.", "Its gap is called direct or indirect in the zone of the magnetic cell, which is twice as large as the crystal's primitive cell and folds its bands.", "r²SCAN+rVV10 can choose the wrong magnetic order, or give one to a crystal that really has none.", "The moment on Ce is the spin alone, without the orbital moment, which opposes the spin and is usually larger."], "caution": "Some of these results are doubtful; see the notes after them.", "values": {"formation_energy_eV_per_atom": -1.269, "energy_above_hull_meV_per_atom": 20, "cohesive_energy_eV_per_atom": 3.68, "band_gap_eV": 1.04, "gap_is_direct": true, "least_direct_gap_eV": 1.04, "density_g_per_cm3": 5.08, "volume_Å3_per_atom": 34.21, "magnetic_order": "antiferromagnetic", "kind_of_order_is_decided_in_this_method": false, "net_moment_μB_per_formula_unit": 0.0, "formation_energy_with_spin_orbit_eV_per_atom": -1.261, "band_gap_with_spin_orbit_eV": 0.99, "dimensions_of_bonding": 3, "is_polar": false, "nearest_neighbours_Å": {"Zn–Te": 2.64, "Ce–Te": 3.18, "K–Te": 3.54}, "neighbours": {"K": "8 Te (2 at 3.54, 4 at 3.57 and 2 at 4.20 Å) and 2 Zn at 3.95 Å [1 more Te at 4.89 Å]", "Ce": "6 Te at 3.18 Å [CeTe₆ octahedron]", "Zn": "4 Te (2 at 2.64 and 2 at 2.78 Å) [ZnTe₄ tetrahedron]", "Te1": "2 Zn at 2.78 Å (107° apart), 2 Ce at 3.18 Å and 2 K at 3.54 Å", "Te2": "1 Zn at 2.64 Å, 2 Ce at 3.18 Å and 3 K (2 at 3.57 and 1 at 4.20 Å)"}, "shortest_distances_of_other_pairs_Å": {"Ce–Zn": 3.79}, "lowest_mixture_of_other_formulas": [{"formula": "KCeTe2", "space_group": "R-3m", "share_of_atoms": 0.667, "formation_energy_eV_per_atom": -1.666, "structure_is_by_analogy": true}, {"formula": "ZnTe", "space_group": "F-43m", "share_of_atoms": 0.333, "formation_energy_eV_per_atom": -0.534, "structure_is_from": "the Materials Project"}], "energy_above_that_mixture_meV_per_atom": 20}, "structure": {"cell": {"a": 4.48, "b": 15.273, "c": 11.999}, "sites": [["K", "4c", 0, 0.251, 0.25], ["Ce", "4a", 0, 0, 0], ["Zn", "4c", 0, 0.5383, 0.25], ["Te", "4c", 0, 0.9307, 0.25], ["Te", "8f", 0, 0.363, 0.5698]], "relaxed_in": "r²SCAN+rVV10", "before_relaxation": {"source": "a calculated one from the Open Quantum Materials Database", "space_group": "Cmcm", "cell": {"a": 4.504, "b": 15.812, "c": 12.149}, "sites": [["K", "4c", 0, 0.2499, 0.25], ["Ce", "4a", 0, 0, 0], ["Zn", "4c", 0, 0.5363, 0.25], ["Te", "4c", 0, 0.9301, 0.25], ["Te", "8f", 0, 0.3652, 0.5709]]}}, "notes_on_the_results": {"notes": ["Through its 6 Te, Ce shares edges with 2 Ce and 4 Zn, and corners with 2 Ce (Ce–Te–Ce 141°). Through its 4 Te, Zn shares edges with 4 Ce, and corners with 2 Zn (Zn–Te–Zn 107°). That count leaves out K.", "The magnetic order is undecided, since the states that were compared may fill their orbitals differently.", "Beside the open 4f shell of trivalent Ce, the gap in r²SCAN+rVV10 usually opens at the 4f levels, and one of this size was typically a third of HSE06's in our tests."]}, "run_times": {"relaxation_and_ground_state": ["The learned potential PET-MAD, first guess at the structure, which DFT may not use (12 atoms): 10 s on 4 vCPUs (AMD EPYC).", "r²SCAN+rVV10 single point (12 atoms, 24 k-points, spin-polarised): 3.0 min on 4 vCPUs (Intel Xeon).", "r²SCAN+rVV10 single point, 10 runs (spin-polarised): from 28 s (24 atoms, 40 k-points, light settings) to 4.9 min (12 atoms, 96 k-points) on 16 vCPUs, summing to 20 min.", "r²SCAN+rVV10 relaxation (12 atoms, 81 k-points, spin-polarised, 8 steps): 6.4 min on 16 vCPUs (Intel Xeon).", "r²SCAN+rVV10 single point (12 atoms, 81 k-points, light settings): 16 s on 4 vCPUs (Intel Xeon).", "r²SCAN+rVV10 single point, 3 runs (24 atoms, spin-polarised): from 20 s (48 k-points) to 78 s (40 k-points, light settings) on 16 vCPUs, summing to 2.3 min.", "r²SCAN+rVV10 single point with band energies, 3 runs (24 atoms, spin-polarised): from 30 s (48 k-points, bands at 20 k-points) to 2.3 min (48 k-points, bands at 62 k-points) on 16 vCPUs, summing to 3.4 min.", "r²SCAN+rVV10+SOC single point with band energies (24 atoms, 8 k-points, bands at 14 k-points): 3.4 min on 16 vCPUs (Intel Xeon).", "Together these used 9.6 vCPU-hours."]}}